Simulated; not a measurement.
{"formula": "CdAtBr", "space_group": "P2_1/m", "property": "refractive index and optical absorption", "method": {"name": "r²SCAN with spin–orbit coupling, by independent particles, with the shift that would give HSE06's gap without the coupling, and without excitons, local fields or phonons", "program": "dft", "known_error": "In our tests it missed 15 measured gaps of compounds of Tl, Pb or Bi by 0.4 eV on average, mostly too low, and eight refractive indices were 4% too high."}, "notes": ["Each transition is smeared by 0.1 eV, which limits how well an onset is placed.", "Local fields would lower the index and the absorption most for light polarised perpendicular to its layers. In our tests on four layered semiconductors, that index less the one within the layers was 0.2 to 0.6 too high, so a large birefringence may be half the real one, and a small one many times too small or of the wrong sign.", "The remaining notes are on the crystal's structure and ground state.", "Nearly all the compounds of At from which the hull is built are copies of like elements' compounds, so a missing competing phase is likelier than usual.", "Spin–orbit coupling, left out unless a result names it, is strong in At. In our r²SCAN tests it raised four astatides' formation energies by 0.2 eV per At atom, lowered KAtF₄'s by as much, and narrowed the astatides' gaps by up to 0.9 eV.", "The gap in r²SCAN+rVV10 is typically 20 to 30% too narrow, by our tests.", "With spin–orbit coupling a gap in r²SCAN+rVV10 is usually too narrow, so it needn't be nearer the real one than the gap without."], "caution": "Some of these results are doubtful; see the notes after them.", "values": {"refractive_index_at_long_wavelengths": 2.3, "electronic_permittivity": 5.3, "refractive_index_at_589_nm": 2.53, "refractive_index_at_589_nm_by_polarisation": {"at 12° from a": 2.45, "at 15° from c": 2.52, "along b": 2.62}, "birefringence_at_long_wavelengths": 0.073, "birefringence_at_589_nm": 0.177, "abbe_number": null, "onset_of_direct_absorption_at_1_per_μm_eV": 1.99, "onset_above_band_gap_eV": 0.25, "onset_of_direct_absorption_at_10_per_μm_eV": 2.94, "direct_absorption_at_589_nm_per_μm": 2.0, "efficiency_of_an_ideal_solar_cell_0.5_μm_thick_by_direct_absorption_percent": 19.1}, "structure": {"cell": {"a": 7.157, "b": 4.195, "c": 6.904, "beta": 93.48}, "sites": [["Cd", "2e", 0.2465, 0.25, 0.0063], ["At", "2e", 0.6007, 0.25, 0.2663], ["Br", "2e", 0.908, 0.25, 0.7792]], "relaxed_in": "r²SCAN+rVV10", "starting_structure": "a guess, made by putting other elements into another crystal's structure, with its cell estimated from like compounds, by learned potentials and a fit to DFT's volumes"}, "ground_state": {"method": "r²SCAN+rVV10", "program": "dft", "energy_above_hull_meV_per_atom": 14, "magnetic_order": "none"}, "notes_on_the_results": {"notes": ["Every transition is moved up by 0.35 eV, which without the coupling would make the least direct gap 2.45 eV, as in HSE06. The coupling narrows r²SCAN's least direct gap by 0.56 eV, to 1.54 eV, which the shift makes 1.89 eV. It narrows r²SCAN's band gap by 0.62 eV, and the same change turns the 2.37 eV in HSE06 into 1.75 eV.", "The absorption at 589 nm is rough: near that height above the edge, a sum on this k-mesh without the coupling is up to 30% off the converged absorption. The absorption that is given below without the coupling is the converged one.", "Some polarisation reaches 1 per μm at 1.95 eV, and at 2.58 eV all of them do, a spread of 0.63 eV. The first polarisation lies along b and the last along a, 90° apart.", "Up to 9 eV, the mean ε₂, smoothed by 0.1 eV, has peaks of 3.8 at 3.4 eV, 6.7 at 6.1 eV and 6.1 at 7.0 eV.", "Light of 589 nm lies above the direct gap, so the index there is the real part of a complex one, which we haven't tested and which can change fast with the wavelength. The mean index rises by 0.1452 from 656 to 486 nm, for an Abbe number of 10.5, which doesn't count, since the crystal absorbs at or near those wavelengths.", "Sunlight (AM1.5G) offers 21.2 mA/cm² above the band gap of 1.75 eV, of which a film 500 nm thick on a mirror, with no reflection at its front, absorbs 14.4 by direct transitions. With only the radiative loss of a perfect absorber with that gap, a film's efficiency would be 19.1%.", "Without the coupling, by the same functional and shift, absorption would reach 1 per μm at 2.59 eV, which is 0.22 eV above its band gap of 2.37 eV; the spread between polarisations would be 0.77 eV; the index at 589 nm would be 2.38; a film's efficiency would be 9.4%."]}, "run_times": {"this_property": ["r²SCAN single point, 2 runs (6 atoms): 9 s (48 k-points) and 28 s (192 k-points) on 4 vCPUs (Intel Xeon).", "r²SCAN single point with band energies, 2 runs (6 atoms, 48 k-points): 13 s (bands at 10 k-points) and 33 s (bands at 100 k-points) on 4 vCPUs (Intel Xeon).", "HSE06 single point with band energies (6 atoms, 48 k-points, bands at 3 k-points): 19 s on 16 vCPUs (Intel Xeon).", "r²SCAN+SOC single point with band energies (6 atoms, 48 k-points, with a search for the band edges over many further k-points): 81 s on 16 vCPUs (Intel Xeon).", "r²SCAN+SOC single point with independent-particle optics (6 atoms, 80 k-points, 2,160-point k-mesh for the optics, 72 empty bands): 46 min on 16 vCPUs (Intel Xeon).", "r²SCAN single point with independent-particle optics (6 atoms, 80 k-points, 2,160-point k-mesh for the optics, 36 empty bands): 3.4 min on 16 vCPUs (Intel Xeon).", "r²SCAN single point with independent-particle optics (6 atoms, 80 k-points, 36 empty bands, k·p interpolation between the k-points): 3.8 min on 4 vCPUs (Intel Xeon).", "Together these used 14 vCPU-hours."]}}